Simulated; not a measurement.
{"material": "amorphous SiO₂/largely crystalline HfO₂ with an oxide layer of 75% Zr and 25% Pr", "family": "dipole layers between amorphous silica and largely crystalline hafnia", "design": {"dopant": "Pr", "codopant": "Zr", "share": 75}, "added_cations_1e14_per_cm2": {"Pr": 1.81, "Zr": 5.44}, "method": "Learned potentials made this structure. NEP89 quenched the two films, and PET-MAD relaxed them, and then, with every mass set to 25 u, melted the middle of the stack at 5000 K, held it at 3200 K for 4.5 ps, cooled it to 1400 K in 9 ps and then to 100 K, and relaxed it. r²SCAN in our DFT code at 500 eV (PAW, Γ point, dipole correction) then relaxed it for up to 12 steps, towards 0.12 eV/Å. Atoms tagged 0 stayed where the potentials put them, and those tagged 2 moved as one body. The undoped stacks' and crystalline oxides' values were calculated beforehand in our DFT code, with the same PAW files. A threshold shift is the vacuum step of a blank, which is the same stack with a layer of HfO₂, less this stack's. The learned potential is poor for open 4f shells, so it melted La in place of Pr, and only the DFT relaxation tells the two apart. There Pr is trivalent, with its 4f electrons held in the core, so their levels are left out of the gap.", "check_against_measurements": "This method missed its check: for six elements, differences between mean shifts were 0.32 V off, where 0.25 was allowed and predicting no change gives 0.44. That supports a large change's direction, and not its size. The other quantities are unchecked. No measured shift was compared for Pr. No measured shift was compared for Zr.", "limits": "There is no silicon channel, gate metal or fixed charge, and the layer was put at the interface by hand. The potentials have no explicit long-range electrostatics. PET-MAD's energies favour large dipoles more than r²SCAN's do, so it probably exaggerates differences between layers. The slab's free faces can set its gap. The melt's height is fixed by an assumed volume for each oxide, which the added thickness mostly repeats.", "note": "This is one small glass. Its step scatters from glass to glass by 0.6 to 1.2 V, depending on the layer, so only the mean of many is a prediction. A state's shares are as our DFT code divides it among the atoms, and another division would give other shares.", "caution": "Some of these results are doubtful; see the notes after them.", "zero_of_the_shifts": "The blank only adds HfO₂ to HfO₂, which should shift nothing, yet its vacuum step lies 0.26 ± 0.05 V from that of the stack with no layer, for an unknown cause. So the zero of these shifts is unsure by about that much, and those from the blank were mostly more negative than the measured ones.", "threshold_shift_of_all_cells_V": {"mean": -0.261, "standard_error": 0.068, "cells": 128, "mean_from_the_stack_with_no_layer": 0.004}, "r2SCAN": {"vacuum_step_hafnia_less_silica_eV": -0.932, "slab_gap_eV": 4.389, "highest_filled_state_shares": {"O": 0.93, "Si": 0.0, "Hf": 0.04, "Zr": 0.03, "Pr": 0.0}, "lowest_empty_state_shares": {"O": 0.36, "Si": 0.02, "Hf": 0.06, "Zr": 0.54, "Pr": 0.01}, "threshold_shift_V": -0.483, "largest_force_left_eV_per_angstrom": 0.098, "dopants": {"Pr": {"effective_coordination_number": 5.4, "oxygen_bond_angstrom": 2.434, "share_of_its_oxygens_on_Si": 0.78, "share_of_its_oxygens_on_Hf": 0.0}, "Zr": {"effective_coordination_number": 4.91, "oxygen_bond_angstrom": 2.053, "share_of_its_oxygens_on_Si": 0.36, "share_of_its_oxygens_on_Hf": 0.56}}, "Si_O_Si_bridges": 41, "oxygens_on_one_Si": 14, "O_O_bonds": 0}, "structure_from_the_learned_potentials": {"cell_angstrom": [10.5, 10.5, 29.0], "elements": "O O O O O Si Si O Si Si Si O Si Si O O O Si O Si Si O O Si Si Si O O O O O Si O O O O O O O O Si O O O Si O O O O O O O O Si O O O Si Si O Si Si Si O Si O Si O O O O O Hf O O O Hf O Hf O O O O O O O Hf O O O Hf Hf O O O O Hf O O O O O O Hf Hf O Hf O Hf O O Hf O O Hf Hf O O Hf O Hf O Hf O Hf O Hf O O Hf O Hf O O Hf O O O O O O O Hf Hf O O Zr Pr O Zr Zr O Pr O O O O O Zr O O Zr Zr O O O O", "tags": "10101100000011110010110100110001001100111010000101011100101101001011011021122222121211221221222121211111111222211122211221121112221212122121121111111111111111111111111", "positions_angstrom": [[9.923, 5.824, 9.713], [6.463, 9.793, 5.061], [7.778, 0.166, 12.001], [7.145, 3.904, 5.442], [7.571, 3.727, 11.414], [8.899, 1.921, 8.22], [5.062, 9.721, 5.899], [4.737, 3.018, 5.985], [2.286, 0.317, 5.978], [1.471, 7.931, 7.247], [6.609, 5.971, 8.334], [3.157, 4.156, 7.715], [6.607, 5.927, 13.585], [0.703, 7.723, 12.948], [1.138, 7.916, 8.846], [5.984, 4.875, 14.665], [5.326, 6.929, 7.959], [5.747, 4.28, 6.176], [1.092, 2.05, 13.27], [3.699, 2.698, 7.174], [0.75, 6.785, 9.94], [5.17, 3.969, 10.276], [3.79, 0.089, 5.342], [6.426, 4.738, 10.984], [8.681, 3.822, 6.009], [6.807, 9.943, 8.328], [0.634, 7.622, 11.328], [3.064, 0.165, 12.45], [4.597, 8.189, 5.789], [6.177, 4.528, 7.727], [0.676, 4.201, 8.353], [4.331, 2.664, 9.886], [8.748, 3.639, 7.629], [8.982, 10.395, 5.122], [6.327, 7.443, 14.196], [6.897, 5.85, 9.888], [1.889, 9.407, 6.69], [8.011, 6.479, 7.613], [9.466, 2.566, 9.612], [7.565, 1.0, 8.475], [2.174, 4.368, 8.983], [4.516, 2.015, 8.393], [5.227, 1.161, 13.535], [9.978, 0.842, 7.338], [9.97, 1.032, 5.722], [5.452, 10.163, 7.438], [8.366, 7.775, 5.299], [2.758, 3.223, 10.046], [2.732, 6.909, 6.995], [2.068, 5.727, 9.918], [0.962, 0.732, 5.114], [8.182, 5.672, 13.491], [4.652, 1.527, 10.942], [2.72, 9.957, 13.866], [9.45, 2.54, 5.362], [2.49, 1.681, 6.852], [7.614, 8.23, 12.037], [7.912, 9.303, 5.64], [4.61, 0.522, 12.187], [6.79, 9.234, 9.72], [9.066, 6.73, 6.353], [6.893, 9.452, 11.314], [4.341, 6.862, 6.65], [4.889, 5.607, 5.745], [1.462, 1.961, 14.841], [9.337, 5.275, 5.672], [10.128, 4.144, 9.658], [5.354, 9.655, 11.769], [0.046, 7.358, 6.684], [1.193, 6.284, 13.463], [0.208, 3.906, 11.156], [7.828, 9.237, 7.273], [9.579, 9.366, 22.399], [9.393, 5.752, 20.239], [1.598, 2.4, 20.029], [0.192, 0.616, 22.12], [6.91, 7.616, 23.49], [5.759, 2.366, 23.93], [4.32, 2.364, 22.41], [2.951, 9.358, 23.872], [5.23, 9.278, 16.605], [0.507, 5.867, 23.935], [1.168, 0.63, 18.236], [5.76, 5.87, 23.93], [7.249, 10.318, 15.205], [9.353, 7.38, 18.179], [6.911, 4.117, 23.495], [2.95, 5.861, 23.883], [4.018, 9.327, 20.324], [0.192, 4.115, 22.123], [9.576, 2.367, 22.402], [10.313, 5.693, 18.115], [2.914, 0.615, 21.924], [5.44, 4.114, 22.114], [2.951, 2.357, 23.888], [3.878, 7.582, 18.271], [9.578, 5.867, 22.398], [5.528, 2.037, 16.565], [0.507, 2.364, 23.939], [3.849, 4.589, 18.015], [2.427, 3.301, 15.095], [4.02, 9.229, 14.486], [1.397, 3.905, 17.976], [2.403, 0.46, 19.766], [7.965, 4.069, 19.816], [1.482, 5.999, 19.375], [8.233, 7.497, 19.779], [5.441, 7.613, 22.104], [4.322, 5.862, 22.409], [2.917, 7.602, 21.924], [8.198, 2.37, 23.867], [4.914, 7.533, 15.592], [0.803, 5.864, 16.319], [3.987, 5.836, 20.309], [1.659, 7.612, 23.509], [1.658, 4.111, 23.515], [8.167, 4.116, 21.91], [3.936, 0.638, 18.426], [7.059, 4.413, 16.244], [8.167, 0.62, 21.91], [6.908, 0.617, 23.493], [6.419, 7.966, 19.05], [8.186, 0.694, 19.763], [8.198, 9.367, 23.86], [2.68, 4.133, 19.725], [9.444, 2.292, 20.227], [5.064, 9.349, 18.6], [2.915, 4.104, 21.931], [0.508, 9.364, 23.937], [4.324, 9.363, 22.401], [8.926, 1.115, 17.875], [1.66, 0.612, 23.511], [5.971, 6.305, 16.833], [0.195, 7.617, 22.115], [5.42, 2.132, 18.638], [5.76, 9.366, 23.923], [8.199, 5.87, 23.862], [8.945, 9.383, 20.239], [8.169, 7.614, 21.908], [6.426, 4.044, 18.191], [6.469, 0.299, 18.771], [5.438, 0.616, 22.108], [5.358, 6.009, 18.718], [2.586, 7.608, 19.88], [5.806, 5.623, 12.204], [9.472, 0.377, 14.076], [8.823, 1.2, 15.828], [9.12, 2.553, 12.56], [10.343, 4.106, 13.892], [8.257, 9.344, 13.632], [0.216, 2.278, 18.424], [6.9, 2.35, 20.04], [1.892, 4.156, 12.645], [6.889, 5.769, 19.998], [9.222, 3.98, 18.242], [3.447, 6.265, 15.387], [8.672, 5.516, 16.255], [4.172, 2.706, 20.126], [2.558, 4.836, 16.401], [2.416, 0.613, 15.002], [1.48, 9.181, 19.931], [9.847, 5.796, 14.625], [5.312, 0.473, 15.403], [1.534, 8.958, 13.512], [0.271, 1.969, 15.971], [7.983, 2.829, 15.263], [9.772, 7.903, 13.761]]}, "structure_after_r2SCAN": {"cell_angstrom": [10.5, 10.5, 29.0], "elements": "O O O O O Si Si O Si Si Si O Si Si O O O Si O Si Si O O Si Si Si O O O O O Si O O O O O O O O Si O O O Si O O O O O O O O Si O O O Si Si O Si Si Si O Si O Si O O O O O Hf O O O Hf O Hf O O O O O O O Hf O O O Hf Hf O O O O Hf O O O O O O Hf Hf O Hf O Hf O O Hf O O Hf Hf O O Hf O Hf O Hf O Hf O Hf O O Hf O Hf O O Hf O O O O O O O Hf Hf O O Zr Pr O Zr Zr O Pr O O O O O Zr O O Zr Zr O O O O", "tags": "10101100000011110010110100110001001100111010000101011100101101001011011021122222121211221221222121211111111222211122211221121112221212122121121111111111111111111111111", "positions_angstrom": [[9.939, 5.767, 9.766], [6.463, 9.793, 5.061], [7.82, 0.035, 12.009], [7.145, 3.904, 5.442], [7.617, 3.605, 11.34], [8.895, 1.921, 8.206], [5.062, 9.721, 5.899], [4.737, 3.018, 5.985], [2.286, 0.317, 5.978], [1.471, 7.931, 7.247], [6.609, 5.971, 8.334], [3.157, 4.156, 7.715], [6.54, 5.594, 13.623], [0.685, 7.455, 12.985], [1.122, 7.894, 8.852], [5.966, 4.451, 14.635], [5.326, 6.929, 7.959], [5.747, 4.28, 6.176], [1.019, 1.779, 13.287], [3.699, 2.698, 7.174], [0.763, 6.742, 9.947], [5.214, 3.86, 10.216], [3.79, 0.089, 5.342], [6.462, 4.617, 10.944], [8.681, 3.822, 6.009], [6.807, 9.943, 8.328], [0.652, 7.524, 11.365], [3.003, -0.118, 12.488], [4.597, 8.189, 5.789], [6.177, 4.528, 7.727], [0.676, 4.201, 8.353], [4.289, 2.61, 9.905], [8.748, 3.639, 7.629], [8.982, 10.395, 5.122], [6.167, 7.059, 14.271], [6.884, 5.8, 9.891], [1.889, 9.407, 6.69], [8.011, 6.479, 7.613], [9.499, 2.522, 9.589], [7.558, 1.004, 8.462], [2.175, 4.361, 8.978], [4.516, 2.015, 8.393], [5.123, 0.931, 13.603], [9.978, 0.842, 7.338], [9.97, 1.032, 5.722], [5.452, 10.163, 7.438], [8.366, 7.775, 5.299], [2.737, 3.214, 10.045], [2.732, 6.909, 6.995], [2.091, 5.72, 9.892], [0.962, 0.732, 5.114], [8.128, 5.458, 13.508], [4.446, 1.521, 11.055], [2.691, 9.68, 13.916], [9.45, 2.54, 5.362], [2.49, 1.681, 6.852], [7.458, 8.106, 12.065], [7.912, 9.303, 5.64], [4.506, 0.396, 12.209], [6.868, 9.201, 9.702], [9.066, 6.73, 6.353], [6.875, 9.386, 11.307], [4.341, 6.862, 6.65], [4.889, 5.607, 5.745], [1.377, 1.666, 14.864], [9.337, 5.275, 5.672], [10.151, 4.094, 9.697], [5.32, 9.637, 11.641], [0.046, 7.358, 6.684], [1.126, 5.987, 13.45], [0.209, 3.794, 11.188], [7.828, 9.237, 7.273], [9.442, 8.932, 22.469], [9.273, 5.328, 20.301], [1.478, 1.989, 20.098], [0.055, 0.183, 22.189], [6.774, 7.182, 23.56], [5.622, 1.932, 23.999], [4.183, 1.931, 22.479], [2.814, 8.924, 23.941], [5.216, 8.9, 16.661], [0.37, 5.433, 24.005], [1.05, 0.223, 18.3], [5.623, 5.436, 23.999], [7.245, 9.961, 15.2], [9.185, 6.946, 18.23], [6.774, 3.683, 23.565], [2.813, 5.427, 23.953], [3.912, 8.885, 20.386], [0.056, 3.681, 22.192], [9.44, 1.933, 22.472], [10.192, 5.29, 18.192], [2.777, 0.181, 21.994], [5.303, 3.681, 22.183], [2.814, 1.923, 23.958], [3.77, 7.168, 18.298], [9.441, 5.433, 22.468], [5.476, 1.596, 16.648], [0.371, 1.93, 24.009], [3.738, 4.164, 18.08], [2.334, 3.012, 15.115], [4.002, 8.966, 14.536], [1.286, 3.515, 18.045], [2.289, 0.045, 19.825], [7.85, 3.648, 19.875], [1.371, 5.598, 19.44], [8.098, 7.075, 19.849], [5.304, 7.179, 22.174], [4.185, 5.429, 22.478], [2.78, 7.169, 21.993], [8.061, 1.936, 23.937], [4.808, 7.158, 15.679], [0.683, 5.507, 16.395], [3.878, 5.414, 20.368], [1.522, 7.178, 23.578], [1.521, 3.678, 23.585], [8.03, 3.682, 21.98], [3.828, 0.215, 18.501], [6.958, 4.004, 16.279], [8.03, 0.187, 21.98], [6.771, 0.183, 23.562], [6.294, 7.524, 19.1], [8.087, 0.27, 19.818], [8.062, 8.933, 23.93], [2.566, 3.719, 19.791], [9.329, 1.872, 20.292], [4.956, 8.929, 18.648], [2.778, 3.67, 22.001], [0.372, 8.93, 24.006], [4.187, 8.929, 22.471], [8.821, 0.726, 17.923], [1.523, 0.179, 23.58], [5.84, 5.86, 16.861], [0.058, 7.183, 22.184], [5.318, 1.706, 18.719], [5.623, 8.932, 23.992], [8.062, 5.436, 23.932], [8.816, 8.953, 20.306], [8.032, 7.18, 21.977], [6.328, 3.627, 18.255], [6.357, -0.141, 18.886], [5.301, 0.183, 22.177], [5.254, 5.579, 18.772], [2.493, 7.2, 19.94], [5.781, 5.382, 12.209], [9.468, 0.129, 14.084], [8.793, 0.862, 15.872], [9.1, 2.313, 12.523], [10.255, 3.821, 13.938], [8.282, 9.104, 13.617], [0.112, 1.882, 18.499], [6.794, 1.926, 20.106], [1.855, 3.885, 12.718], [6.768, 5.34, 20.075], [9.108, 3.576, 18.289], [3.324, 5.909, 15.451], [8.553, 5.105, 16.25], [4.053, 2.284, 20.188], [2.441, 4.492, 16.486], [2.33, 0.327, 15.033], [1.375, 8.76, 19.991], [9.76, 5.506, 14.666], [5.313, 0.081, 15.421], [1.539, 8.628, 13.633], [0.214, 1.655, 16.021], [7.9, 2.444, 15.287], [9.739, 7.636, 13.761]]}, "notes_on_the_results": {"known_limit": "Where our DFT code holds a lanthanide's 4f shell in the core, it uses pslibrary's PAW files with an added f projector. That projector was set by agreement with VASP, so a repeat in VASP isn't wholly independent. "}, "run_times": ["melt and quench of 2 cells with the learned potential PET-MAD, 64 runs (167 atoms): 2,138 to 7,939 s each on 4 vCPUs (AMD EPYC, Intel Xeon).", "r²SCAN relaxation in our DFT code, 128 runs (167 atoms): 136 to 1,283 s each on 16 vCPUs (AMD EPYC, Intel Xeon).", "HSE06 single point in our DFT code, 4 runs (167 atoms): 531 to 1,352 s each on 16 vCPUs (AMD EPYC, Intel Xeon)."]}